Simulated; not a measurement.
{"formula": "MgPt2Au", "space_group": "I4/mmm", "property": "Bader charges", "method": {"name": "r²SCAN, with Bader's analysis of the density", "program": "our DFT code", "known_error": "In our tests on over 100 crystals, our DFT code's and VASP's mean charges of an element differed by 0.01 e in the median, and by about 0.3 e at most, in perchlorates, where our DFT code's match a calculation with all the electrons."}, "notes": ["A Bader charge is not an oxidation state: in a salt it's usually smaller, and in an alloy it also counts how the atoms share the space.", "Our own script averages the atoms' charges, and gives any maximum of the density on a bond between two like atoms of a non-metal or metalloid to those atoms.", "Electrons between the atoms, as in an electride, count as an atom's unless the density has a maximum there.", "The values leave out spin–orbit coupling."], "structure": {"cell": {"a": 3.993, "c": 8.006}, "sites": [["Mg", "2a", 0, 0, 0], ["Pt", "4d", 0, 0.5, 0.25], ["Au", "2b", 0, 0, 0.5]], "relaxed_in": "r²SCAN", "starting_structure": "a calculated one from the Alexandria database"}, "values": {"mean_charges_e": {"Mg": 1.66, "Pt": -0.63, "Au": -0.4}, "mean_basin_volumes_Å3": {"Mg": 5.2, "Pt": 19.9, "Au": 19.0}}, "ground_state": {"method": "r²SCAN", "program": "our DFT code", "energy_above_hull_meV_per_atom": 77, "magnetic_order": "none"}, "run_times": {"this_property": ["Our DFT code, r²SCAN single point with Bader charges (4 atoms, 3,456 k-points): 21 s on 4 vCPUs (Intel Xeon)."]}}